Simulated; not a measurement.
{"formula": "YAgUS4", "space_group": "Imma", "property": "plasma frequency and Fermi velocity", "method": {"name": "r²SCAN+rVV10", "program": "The DFT code and BoltzTraP2 26.3.1", "known_error": "In our tests on 28 metals, its plasma frequencies missed the measured ones by 13% in the median and were mostly too high, most of all in the magnets Fe and FeSn, at 1.7 and 2.6 times the measured."}, "notes": ["BoltzTraP2 interpolated the bands from 280 irreducible k-points. The sums over the Fermi surface are at 300 K, without spin–orbit coupling. The plasma frequency is Drude's, unscreened. All electrons are taken to have one mean free path λ, which isn't calculated. Correlations that make electrons heavier are left out.", "In reality an actinide's 5f bands are much changed by spin–orbit coupling and by correlation, which are left out, so these figures are only a rough guide wherever those bands reach the Fermi level.", "These are the figures of the magnetic order that is given, and can change much with that order.", "The remaining notes are on the crystal's structure and ground state.", "A partly filled 5f shell has several states in r²SCAN, and a calculation can end in one that is up to 0.1 eV per atom above the lowest, with another gap and another ranking of the magnetic orders.", "The ground state's moments on uranium are the spins alone, without the orbital moments that spin–orbit coupling brings. The real moments on uranium, and their order, may be quite different, or they may vanish.", "r²SCAN puts the filled 5f levels of uranium too high and the empty ones too low, which can close a gap, and then makes its magnetic order unreliable.", "r²SCAN+rVV10 can give a metal moments that are too large, or that the real one lacks, and can choose the wrong order."], "caution": "Some of these results are doubtful; see the notes after them.", "values": {"plasma_frequency_eV": 0.33, "rms_fermi_velocity_1e5_m_per_s": 1.19, "resistivity_times_mean_free_path_1e-16_ohm_m2": 611, "lowest_plasma_frequency_eV": 0.32, "highest_plasma_frequency_eV": 0.34, "resistivity_times_mean_free_path_along_best_axis_1e-16_ohm_m2": 546, "resistivity_times_mean_free_path_along_worst_axis_1e-16_ohm_m2": 688, "spin_polarisation_of_current_percent": 100}, "structure": {"cell": {"a": 7.819, "b": 8.082, "c": 11.168}, "sites": [["Ag", "4e", 0, 0.25, 0.6326], ["Y", "4c", 0.25, 0.25, 0.25], ["U", "4a", 0, 0, 0], ["S", "8h", 0, 0.0153, 0.2408], ["S", "8i", 0.2332, 0.25, 0.0054]], "relaxed_in": "r²SCAN+rVV10", "starting_structure": "a calculated one from the Alexandria database"}, "ground_state": {"method": "r²SCAN+rVV10", "program": "dft", "energy_above_hull_meV_per_atom": 37, "magnetic_order": "ferromagnetic", "kind_of_order_is_decided_in_this_method": false}, "notes_on_the_results": {"notes": ["The plasma frequency is 0.34 eV along b, 0.33 along a and 0.32 along c, with a root mean square of 0.33.", "The resistivity times λ is 546 × 10⁻¹⁶ Ω m² along a, 615 along c and 688 along b, with a harmonic mean of 611.", "The mean plasma frequency is 0.33 eV for the majority spin and 0.00 eV for the minority spin, which add in squares. In these sums the two spins have 0.08 and 0.00 states per eV and atom. With one relaxation time, the current's spin polarisation is 100%, in favour of the majority spin.", "In this method it has few carriers, whose number rests on a slight overlap of the bands, so these figures are only rough.", "The remaining notes are on the crystal's structure and ground state.", "The magnetic order is undecided, since the lowest states are too close to rank with confidence.", "The ground state's bands, in r²SCAN+rVV10, touch or overlap only slightly, and that functional can close a real gap."]}, "run_times": {"this_property": ["r²SCAN+rVV10 single point with band energies, 5 runs (14 atoms, 360 k-points, spin-polarised): from 41 s (bands at 46 k-points) to 3.2 min (bands at 320 k-points) on 16 vCPUs, summing to 8.9 min.", "BoltzTraP2, band interpolation and Boltzmann transport, 3 runs (14 atoms, 5 bands): from 2 s (102 irreducible k-points) to 3 s (46 irreducible k-points) on 4 vCPUs (AMD EPYC), summing to 7 s.", "Together these used 2.4 vCPU-hours."]}}